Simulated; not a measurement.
{"formula": "RhPd8Au2", "space_group": "C2/m", "property": "Mössbauer parameters", "of": {"nucleus": "197Au"}, "method": {"name": "r²SCAN", "program": "dft", "known_error": "Those of linear gold(I) were 11 to 38% too small, and those of square-planar gold(III) up to 1.9 mm/s off, most of all where the measured one is near zero. These runs use the DFT code's usual PAW data, as the ground state did."}, "notes": ["The hyperfine field rests on the calculated magnetic order, leaves out its orbital and dipolar parts, which can be as large, and isn't given as a value. It has hardly been tested at this nucleus, and may be several times off.", "Spin–orbit coupling is left out, which can move the gradients at and beside Au. In our tests it moved some heavy elements' by next to nothing, and Bi's in Bi₂Se₃ by over half.", "The gradients are those of the magnetic state, whose order, uneven filling of the orbitals or slight distortion can give a site a gradient or an asymmetry that the structure's symmetry forbids.", "The remaining notes are on the crystal's structure and ground state.", "The magnetic orders were compared without spin–orbit coupling, which is strong on Rh, and can change which is lowest.", "r²SCAN can give a metal moments that are too large, or that the real one lacks, and can choose the wrong order."], "values": {"sites": {"Au": {"isomer_shift_mm_per_s": null, "quadrupole_splitting_mm_per_s": -0.22, "Vzz_1e21_V_per_m2": -2.07, "asymmetry": 0.14, "Vzz_axis": "at 45° to its shortest bond (to Pd)", "contact_hyperfine_field_T": null}}}, "structure": {"cell": {"a": 14.235, "b": 3.925, "c": 6.264, "beta": 105.34}, "sites": [["Rh", "2a", 0, 0, 0], ["Pd", "4i", 0.0894, 0, 0.4524], ["Pd", "4i", 0.1798, 0, 0.9057], ["Pd", "4i", 0.274, 0, 0.3642], ["Pd", "4i", 0.4553, 0, 0.2732], ["Au", "4i", 0.3636, 0, 0.8201]], "relaxed_in": "r²SCAN", "starting_structure": "a calculated one from the Alexandria database"}, "ground_state": {"method": "r²SCAN", "program": "dft", "energy_above_hull_meV_per_atom": 41, "magnetic_order": "ferromagnetic"}, "notes_on_the_results": {"notes": ["The parameters are for atoms at rest. Velocities are for the γ ray of 77.3 keV. The splitting has the sign of eQVzz, for the ground level's tabulated quadrupole moment Q of +547 mb (Stone, IAEA, INDC(NDS)-0833, 2021).", "At Au the isomer shift comes out as +1.52 mm/s.", "At Au the calculation gives a contact hyperfine field of −36.3 T, counted as positive along the crystal's net spin moment.", "By Löwdin's projections in the DFT code, Au's d orbitals hold 9.67 electrons, and dxy + dx²−y² − (dxz + dyz)/2 − dz² is −0.02, with z along the axis of Vzz. These counts move charge from anions to cations, so they compare only between sites with like neighbours, and to about 0.03 electron. A positive imbalance makes Vzz more positive, but uneven p orbitals, which aren't counted, often outweigh it.", "The isomer shift is against a source in Pt, from the density at the nucleus by a straight line that is fitted to the measured shifts of 12 sites. It misses those by nearly a fifth of their range, so the shift isn't given as a value."]}, "run_times": {"this_property": ["r²SCAN single point with electric field gradients (11 atoms, 1,250 k-points, spin-polarised): 3.3 min on 16 vCPUs (Intel Xeon).", "r²SCAN single point with electric field gradients on a coarser k-mesh as a check (11 atoms, 600 k-points, spin-polarised): 59 s on 16 vCPUs (Intel Xeon).", "r²SCAN single point (11 atoms, 600 k-points, spin-polarised): 86 s on 16 vCPUs (AMD EPYC).", "Together these used 92 vCPU-minutes."]}}